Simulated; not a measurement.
{"formula": "TiCrMnAl", "space_group": "F-43m", "property": "magnetocrystalline anisotropy and orbital moments", "method": {"name": "r²SCAN with spin–orbit coupling, by second variation with a local stand-in for r²SCAN's exchange–correlation kernel in the spins' response", "program": "dft", "known_error": "We haven't tested its orbital moments against measurements."}, "notes": ["Orbital moments are means over a site's atoms, within atomic spheres, in second variation, and positive where parallel to the atom's spin.", "The finest k-mesh has 256 points, with 127 empty bands and a smearing of 0.1 eV.", "The remaining notes are on the crystal's structure and ground state.", "r²SCAN puts the magnetic metals Cr, Fe and Co too low in energy beside many of their compounds, so one that has been made can seem unstable, most of all where that element is among its competing phases.", "r²SCAN can give a metal moments that are too large, or that the real one lacks, and can choose the wrong order."], "caution": "The crystal's structure or ground state is in some doubt; see the notes after the results.", "values": {"anisotropy_constant_MJ_per_m3": null, "spin_magnetisation_T": 0.52, "orbital_moments_μB": {"spins along a": {"Ti": -0.006, "Cr": -0.01, "Mn": 0.012}}}, "structure": {"cell": {"a": 6.049}, "sites": [["Ti", "4a", 0, 0, 0], ["Cr", "4c", 0.25, 0.25, 0.25], ["Mn", "4d", 0.75, 0.75, 0.75], ["Al", "4b", 0.5, 0.5, 0.5]], "relaxed_in": "r²SCAN", "starting_structure": "a calculated one from the Open Quantum Materials Database"}, "ground_state": {"method": "r²SCAN", "program": "dft", "energy_above_hull_meV_per_atom": 75, "magnetic_order": "ferrimagnetic", "kind_of_order_is_decided_in_this_method": false}, "notes_on_the_results": {"notes": ["In the calculated order, spins are opposed in 1/4 of the Cr–Mn pairs at 3.02 Å and in none of the Cr–Cr pairs at 4.28 Å. The real crystal's pattern can be another.", "Spin–orbit coupling is added to the collinear state by second variation. In r²SCAN the spin moments within atomic spheres are Ti −0.47; Cr 2.74 and 2.60; Mn 1.44 and −3.45; Al −0.04 μB.", "The crystal and its order are cubic, so to second order in the coupling no direction is favoured. The fourth-order constant that is left isn't calculated. In a metal it is usually some hundredths of a MJ/m³, but can be much more where an atom has a large orbital moment.", "The remaining notes are on the crystal's structure and ground state.", "The magnetic order is undecided, since the lowest states are too close to rank with confidence.", "In its magnetic order, a distortion shifts atoms by up to 0.05 Å, which is averaged out in the structure that is given."]}, "run_times": {"this_property": ["r²SCAN single point with force-theorem magnetic anisotropy (16 atoms, 256 k-points, spin-polarised): 53 s on 16 vCPUs (AMD EPYC)."]}}